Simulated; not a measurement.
{"subject": "Diffusion of one Co adatom on Co(0001) with In in a quarter of its top layer", "series": ["Adatoms on Co(0001) with In in a quarter of its top layer, in which the adatom changes", "Co adatoms on Co(0001), with a solute in a quarter of its top layer, in which the solute changes"], "substrate": "The cell has Co₆₀In₄ and one adatom, in 10.06 × 10.06 Å at 60°, and is 22.0 Å high. It was cut from the hcp crystal (a = 2.516 Å in RPBE, and r²SCAN+rVV10's c/a of 1.626), with close-packed rows along x, and its lowest 32 atoms are held. The added element's arrangement is a chosen model, p(2×2), and wasn't compared with others, such as mixed, clustered or misfitted ones. In RPBE the slab's moments of over 0.3 μB are all parallel. The clean slab was relaxed in each semilocal method, also from one random shake, which found nothing lower by over 0.02 eV. No other reconstruction was tried, whatever the real face does.", "method": {"RPBE": "Plane-wave PAW in the DFT code, with a cutoff of 420 eV (the middle of a smooth one), 3 × 3 k-points centred on Γ, Gaussian smearing of 0.15 eV extrapolated to zero, and a dipole correction. Spin is collinear, with a free moment. Each site and saddle is converged to 0.03 eV/Å on DFT's own forces, and each saddle's DFT curvature along its path is negative or nearly zero, unless a doubt says otherwise. Forces had an SCF tolerance of 1e-6 eV an atom, which is looser than the default. Each energy had the default, and the program's search for lower electronic states. In a magnetic slab that search keeps the order of the slab's moments.", "r²SCAN+rVV10": "Converged in the same way at its own lattice constant (-2.1%), with a cutoff of 510 eV. RPBE's points didn't give its barriers, so it had a search of its own, from those paths.", "search": "The learned potential PET-OMat-S v1.0.0, corrected to this case's 38 RPBE points, proposed the structures. From 9 unlike places it found 2 sites and traced 1 path between sites, and 5 exchanges with one surface atom, of which DFT followed the lowest if it came within about 0.6 eV of the hops. Every energy here is DFT's, but which sites a saddle joins, and the stability of each point in other directions, rest on that corrected potential.", "left_out": "The energies have no zero-point or thermal part, and no spin–orbit coupling. The cell is neutral, and the surface has no defects but those named."}, "known_errors": ["No measurement on a strained, capped, alloyed or partly covered metal was compared. Against 87 measured barriers on flat faces, mostly of metals, r²SCAN+rVV10's median error is 26% (0.08 eV), more often too high than too low, which misses our mark of 20%. Between cases that share an adatom or a substrate and differ by over 0.1 eV, it has the right order in 169 of 186 pairs, with a mean error of 47% of the mean difference. The measurements have errors too, and those of different laboratories sometimes differ severalfold. On the 67 that all three have, the median errors are 25% in r²SCAN+rVV10, 26% in PBEsol and 19% in RPBE.", "Against 26 measured adsorption energies of metal atoms, nearly all on metals, r²SCAN+rVV10's median error is 26% (0.53 eV; always guessing the measured median gives 15%), and it binds too strongly in 21. That misses our mark of 10%.", "A harder search from other starts, begun on another potential, was made for 24 random cases of this sort. It changed none of 31 barriers by over 0.03 eV, and 2 more had a value in only one of the searches. Rearranged structures are only met by chance, and it met one over 0.1 eV below the usual search's lowest in 1 of those cases. In one its lowest site was 1.6 eV (20%) higher.", "In 15 random cases on flat metals, two more layers with a finer k-mesh and more vacuum changed barriers by a mean of 0.01 eV (2% of their mean size) and at most 0.03 eV, and adsorption energies by a mean of 0.04 eV (1% or less of their mean size) and at most 0.14 eV. In 1 case the larger cell gave no barrier. In one more the two cells' lowest sites were unlike structures, 2.8 eV apart.", "In 11 random cases on flat metals, a wider cell changed barriers by a mean of 0.01 eV (3% of their mean size) and at most 0.07 eV, and adsorption energies by a mean of 0.04 eV (1% of their mean size) and at most 0.11 eV. In one more the two cells' lowest sites were unlike structures, 1.1 eV apart."], "meanings": "An adsorption energy is from the clean slab and the free atom, and is negative where the atom binds. A barrier for hopping is the highest saddle on the lowest route that was found from the adatom's lowest site to a copy of it, less that site's energy. A structure counts as rearranged, and not as a site, if an atom of the slab has left its place, or if the adatom lies over 2 Å below where it would touch the slab from above (by covalent radii). In an exchange the adatom takes a surface atom's place, and that atom becomes the adatom. Its barrier also counts from the lowest site.", "doubts": ["Some of these results are doubtful; see the notes after them."], "energies_eV": {"barrier for hopping, in the easiest direction": {"RPBE": 0.823, "r²SCAN+rVV10": 0.738}, "barrier for exchange with a surface atom": {"RPBE": 1.35, "r²SCAN+rVV10": 1.372}, "adsorption energy": {"RPBE": -3.456, "r²SCAN+rVV10": -3.869}, "adsorption energy in the rearranged structure": {"RPBE": -4.321}}, "rates_per_second": {"about": "At 25, 100, 250 and 400 °C, for crossing one copy of that saddle from the site that its barrier counts from, by transition-state theory with no tunnelling or recrossing. Every method takes RPBE's prefactors, which treat the adatom alone, on a held slab, as a quantum harmonic oscillator. The prefactors haven't been checked against measurements, and an error of 0.1 eV in a barrier changes a rate 49-fold at 25 °C and 5.6-fold at 400 °C.", "hopping, in the easiest direction": {"prefactor": "3.7e12, 3.7e12, 3.7e12, 3.7e12 (from vibrations of 3.6, 3.6 and 6.3 THz at the site, and 3.7 and 6.0 THz across the saddle)", "RPBE": "4.6e-2, 2.8e1, 4.3e4, 2.5e6", "r²SCAN+rVV10": "1.2e0, 4.0e2, 2.9e5, 1.1e7"}, "exchange with a surface atom": {"prefactor": "3.7e12, 3.7e12, 3.7e12, 3.7e12 (assumed to be that for hopping in the easiest direction, so these rates may be tenfold off or more)", "RPBE": "5.6e-11, 2.2e-6, 3.6e-1, 2.9e2", "r²SCAN+rVV10": "2.4e-11, 1.1e-6, 2.2e-1, 2.0e2"}}, "routes_in_RPBE": {"barrier for hopping, in the easiest direction": "Routes of this height span the whole plane. On the corrected potential one of them has 2 moves, of 2.9 and 2.9 Å, and advances by (-2.5, -4.3) Å.", "barrier for exchange with a surface atom": "On the corrected potential the Co atom that is pushed out ends 2.9 Å from where the adatom was."}, "sites_and_saddles_in_RPBE": {"lowest site": {"place": "an hcp hollow (above an atom of the second layer)", "nearest_neighbours_A": "3 Co at 2.30", "height_over_the_clean_slab's_outermost_atom_A": 0.74, "most_displaced_atom_of_the_slab": "In, by 0.09 Å", "adatom's_Bader_charge_e": -0.07, "adatom's_Hirshfeld_moment_muB_along_the_top_layer's": 2.03, "change_in_the_work_function_eV": -0.21, "atoms_around_the_adatom_A": "Co 0.00 0.00 0.00; Co 1.33 -0.76 -1.72; Co 0.00 1.53 -1.72; Co -1.33 -0.77 -1.72; In 2.52 1.45 -0.66; In 0.00 -2.91 -0.66; In -2.52 1.45 -0.66; Co 0.00 0.00 -3.69"}, "saddle of the hop": {"energy_over_the_lowest_site_eV": 0.823, "place": "the site atop an atom", "nearest_neighbours_A": "1 Co at 2.15, 2 In at 2.71", "height_over_the_clean_slab's_outermost_atom_A": 0.97, "most_displaced_atom_of_the_slab": "Co, by 0.19 Å", "adatom's_Bader_charge_e": 0.03, "adatom's_Hirshfeld_moment_muB_along_the_top_layer's": 1.93, "change_in_the_work_function_eV": -0.22, "adatom's_rough_share_of_the_motion_along_the_path": 0.92, "atoms_around_the_adatom_A": "Co 0.00 0.00 0.00; Co -0.03 0.02 -2.15; In 1.26 2.26 -0.80; In -1.33 -2.22 -0.80; Co 2.46 0.05 -1.91; Co 1.19 -2.15 -1.91; Co -1.26 2.19 -1.91; Co -2.53 -0.01 -1.91"}, "saddle of the exchange": {"energy_over_the_lowest_site_eV": 1.35, "nearest_neighbours_A": "1 Co at 2.27, 2 Co at 2.29, 2 In at 2.70", "height_over_the_clean_slab's_outermost_atom_A": 0.26, "most_displaced_atom_of_the_slab": "Co, by 2.08 Å, with its neighbours 1 Co at 2.27, 2 Co at 2.29, 2 In at 2.87 Å", "adatom's_Bader_charge_e": -0.05, "adatom's_Hirshfeld_moment_muB_along_the_top_layer's": 1.88, "change_in_the_work_function_eV": -0.13, "adatom's_rough_share_of_the_motion_along_the_path": 0.8, "atoms_around_the_adatom_A": "Co 0.00 0.00 0.00; Co -1.94 -1.12 0.38; Co 1.82 -0.56 -1.27; Co 0.42 1.86 -1.27; In 0.41 -2.66 -0.22; In -2.09 1.68 -0.22; Co 0.42 0.24 -3.14; In 2.92 1.68 -0.26; Co -2.10 -2.71 -1.26; Co -3.40 -0.46 -1.26; Co -2.05 0.25 -3.18; Co -0.80 -1.90 -3.18; Co -0.85 2.42 -3.22; Co 1.67 -1.95 -3.22; Co -0.84 3.90 -1.25; Co 2.96 -2.68 -1.25"}, "other site 1": {"energy_over_the_lowest_site_eV": 0.033, "place": "an fcc hollow (above no atom of the second layer)", "nearest_neighbours_A": "3 Co at 2.32", "height_over_the_clean_slab's_outermost_atom_A": 0.76, "most_displaced_atom_of_the_slab": "In, by 0.10 Å", "adatom's_Bader_charge_e": -0.07, "adatom's_Hirshfeld_moment_muB_along_the_top_layer's": 2.01, "change_in_the_work_function_eV": -0.2, "atoms_around_the_adatom_A": "Co 0.00 0.00 0.00; Co 1.32 0.77 -1.74; Co -1.33 0.76 -1.74; Co 0.00 -1.53 -1.74; In 0.00 2.91 -0.66; In 2.52 -1.45 -0.66; In -2.52 -1.45 -0.66; Co 1.27 -0.74 -3.69; Co 0.00 1.47 -3.69; Co -1.27 -0.74 -3.69"}, "rearranged structure": {"energy_over_the_lowest_site_eV": -0.864, "nearest_neighbours_A": "1 Co at 2.42, 2 Co at 2.44, 2 Co at 2.46, 2 Co at 2.47, 2 Co at 2.51, 1 In at 2.71", "height_over_the_clean_slab's_outermost_atom_A": -1.0, "most_displaced_atom_of_the_slab": "In, by 1.86 Å, with its neighbours 1 Co at 2.71, 1 Co at 2.82, 1 Co at 2.85 Å", "adatom's_Bader_charge_e": -0.13, "adatom's_Hirshfeld_moment_muB_along_the_top_layer's": 1.6, "change_in_the_work_function_eV": -0.09, "atoms_around_the_adatom_A": "Co 0.00 0.00 0.00; Co 1.25 0.72 -1.94; Co -1.28 0.72 -1.94; Co -0.02 -1.47 -1.94; Co 1.22 2.14 0.04; Co 2.46 -0.01 0.04; Co -1.26 2.13 0.04; Co 1.22 -2.15 0.04; Co -2.51 -0.02 0.05; Co -1.27 -2.17 0.05; In -1.05 -0.65 2.41; Co -0.02 2.89 -1.94; Co 2.49 -1.46 -1.94; Co -2.53 -1.46 -1.94; Co -0.02 -0.01 -4.00"}}, "in_the_other_searches": {"r²SCAN+rVV10": {"lowest site": {"place": "an fcc hollow (above no atom of the second layer)", "nearest_neighbours_A": "3 Co at 2.29, 3 In at 2.91", "size_of_the_adatom's_moment_muB": 2.13}, "saddle of the easiest hop": {"place": "the site atop an atom", "nearest_neighbours_A": "1 Co at 2.18, 2 In at 2.68", "size_of_the_adatom's_moment_muB": 2.04}}}, "clean_surface": {"work_function_eV": {"RPBE": 4.1, "r²SCAN+rVV10": 4.26}, "largest_Hirshfeld_moment_of_an_atom_muB": {"RPBE": 1.84, "r²SCAN+rVV10": 1.84}}, "free_atom": {"moment_muB": {"RPBE": 3.0, "r²SCAN+rVV10": 3.0}}, "notes_on_the_results": {"doubts": ["The search met a structure in which the atom has gone beneath the surface, or displaced or reacted with its atoms, and which is 0.86 eV lower in RPBE and 0.76 eV lower in r²SCAN+rVV10. So any barriers are those of a metastable adatom, and the barrier to that structure, which wasn't calculated, may be lower."]}, "run_times": ["r²SCAN+rVV10 relaxation of a bulk metal in the DFT code (2 atoms): 14 s on 8 vCPUs (AMD EPYC).", "r²SCAN+rVV10 relaxation of a clean slab (64 atoms): 341 s on 16 vCPUs (AMD EPYC).", "RPBE relaxation of a bulk metal in the DFT code (2 atoms): 13 s on 8 vCPUs (AMD EPYC).", "RPBE relaxation of a clean slab, 2 runs (64 atoms): 29 to 383 s each on 16 vCPUs (AMD EPYC, Intel Xeon).", "search for sites and paths on the learned potential PET-OMat-S v1.0.0 (65 atoms): 113 s on 8 vCPUs (Intel Xeon).", "RPBE single points that steer the search in the DFT code, 10 runs (65 atoms): 73 to 333 s each on 16 vCPUs (AMD EPYC, AMD EPYC 9755, Intel Xeon, Intel Xeon 6975P-C).", "search for sites and paths on the learned potential PET-OMat-S v1.0.0, corrected to the DFT points so far, 16 runs (65 atoms): 154 to 316 s each on 8 vCPUs (AMD EPYC, Intel Xeon).", "RPBE points that settle a minimum, and its search for lower states, in the DFT code, 3 runs (65 atoms): 211 to 836 s each on 16 vCPUs (Intel Xeon, Intel Xeon 6975P-C).", "RPBE points that settle a saddle, and its search for lower states, in the DFT code, 3 runs (65 atoms): 547 to 654 s each on 16 vCPUs (AMD EPYC 9755, Intel Xeon, Intel Xeon 6975P-C).", "RPBE single point of a clean slab, with the search for lower states, in the DFT code (64 atoms): 182 s on 16 vCPUs (AMD EPYC).", "RPBE states of a free atom in the DFT code (1 atoms): 30 s on 8 vCPUs (AMD EPYC).", "RPBE single points for the adatom's vibrations in the DFT code, 2 runs (65 atoms): 199 to 505 s each on 16 vCPUs (AMD EPYC, Intel Xeon).", "r²SCAN+rVV10 single point of a clean slab, with the search for lower states, in the DFT code (64 atoms): 453 s on 16 vCPUs (Intel Xeon).", "r²SCAN+rVV10 states of a free atom in the DFT code (1 atoms): 152 s on 8 vCPUs (AMD EPYC).", "r²SCAN+rVV10 points that settle a minimum, and its search for lower states, in the DFT code, 3 runs (65 atoms): 395 to 1,207 s each on 16 vCPUs (AMD EPYC, Intel Xeon).", "r²SCAN+rVV10 points that settle a saddle, and its search for lower states, in the DFT code, 7 runs (65 atoms): 699 to 7,238 s each on 16 vCPUs (AMD EPYC, Intel Xeon, Intel Xeon 6975P-C).", "r²SCAN+rVV10 single points that steer the search in the DFT code, 4 runs (65 atoms): 142 to 484 s each on 16 vCPUs (AMD EPYC, Intel Xeon, Intel Xeon 6975P-C).", "RPBE points that settle a saddle, and its search for lower states, in the DFT code, 2 runs (65 atoms): 28 to 30 s each on one H100.", "r²SCAN+rVV10 points that settle a saddle, and its search for lower states, in the DFT code, 2 runs (65 atoms): 66 to 97 s each on one H100.", "r²SCAN+rVV10 single points that steer the search in the DFT code, 3 runs (65 atoms): 13 to 18 s each on one H100.", "r²SCAN+rVV10 points that settle a minimum, and its search for lower states, in the DFT code (65 atoms): 34 s on one H100."]}